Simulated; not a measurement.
{"formula": "TiN", "space_group": "Fm-3m", "property": "sound speeds, the Debye temperature, and rough estimates of the thermal conductivity", "method": {"name": "Christoffel's equation for sound, starting from the crystal as relaxed in vdW-DF-cx", "program": "VASP 6.6.1", "run_in": "vdW-DF-cx", "by_quantity": ["Debye temperature, longitudinal speed of sound, transverse speed of sound: vdW-DF-cx, from the elastic constants"], "in_general": "The elastic constants, from strained cells in the ground state's own method, give the speeds and the Debye temperature. Cahill's model gives the conductivity of a glass, and Slack's formula a rough one for the crystal, with no scattering calculated and the anharmonicity guessed from Poisson's ratio. In our test on 51 measured crystals, with r²SCAN's elastic constants, Slack's was typically off by a factor of 2.6, either way. The ground state's own program gives the stresses. Our own scripts fit the elastic constants to them, and apply the published formulas."}, "structure": {"cell": {"a": 4.213}, "sites": [["Ti", "4a", 0, 0, 0], ["N", "4b", 0.5, 0.5, 0.5]], "relaxed_in": "vdW-DF-cx", "starting_structure": "a measured one from the Crystallography Open Database"}, "values": {"longitudinal_sound_speed_of_a_polycrystal_in_km/s": 10.15, "shear_sound_speed_of_a_polycrystal_in_km/s": 6.04, "Debye_mean_of_the_sound_speeds_in_km/s": 6.66, "highest_sound_speed_in_any_direction_in_km/s": 10.84, "lowest_sound_speed_in_any_direction_in_km/s": 5.54, "acoustic_impedance_of_a_polycrystal_in_MRayl": 55.8, "Debye_temperature_from_the_elastic_constants_in_K": 941, "least_lattice_thermal_conductivity_at_300_K_by_Cahill's_model_in_W/(m_K)": 1.72, "lattice_thermal_conductivity_at_300_K_by_Slack's_formula_in_W/(m_K)": null}, "notes_on_the_results": {"notes": ["Sound, from the elastic constants by VASP's vdW-DF-cx: in a polycrystal 10.15 km/s lengthwise and 6.04 in shear, from a bulk modulus of 299 GPa, a shear modulus of 201 GPa and a density of 5.50 g/cm³. Its acoustic impedance is 55.8 MRayl.", "The three waves' speeds in km/s are 10.84, 5.54 and 5.54 along a. Over all directions they range from 5.54 to 10.84.", "Debye temperature: 941 K, from a mean speed of 6.66 km/s, which is over the single crystal's directions and weights the slowest waves most.", "Cahill's model gives 1.72 W/(m K) at 300 K for the conductivity that its lattice would have as a glass, which is roughly the least that it could have.", "In vdW-DF-cx it is a metal, whose electrons carry and scatter heat, so Slack's estimate is left out."]}, "run_times": {"this_calculation": ["The learned potential PET-OMat, finite-difference Hessian to precondition DFT's relaxation, 2 runs (2 atoms): 1 s each on 4 vCPUs (AMD EPYC).", "VASP, vdW-DF-cx relaxation in a fixed cell for the elastic constants, 2 runs (2 atoms, 27×27×27 k-mesh, 1 step): 98 s to 1.7 min each on 16 vCPUs.", "Together these used 54 vCPU-minutes."]}}